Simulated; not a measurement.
{"material": "amorphous Hf₀.₆Sc₀.₄O₁.₈ on GaN", "family": "amorphous insulators on GaN and silicon carbide", "design": {"channel": "GaN", "host": "Hf", "guest": "Sc", "share": 0.4, "nitrogen": 0}, "what": "one cell of amorphous Hf₀.₆Sc₀.₄O₁.₈", "formula": "Hf21Sc14O63", "method": "Quenched from the melt with the learned potential PET-MAD, which also gave the vibrations, and relaxed with its cell in r²SCAN (our DFT code). The gap with vibrations is from one snapshot, so its difference from the gap at rest is noisy. A gap is at Γ. It passes over one filled level for every 20 anions, and up to as many empty ones that are spread over fewer than ten atoms. The optical permittivity is from r²SCAN in VASP.", "check_against_measurements": {"summary": "Barriers for holes were compared with 18 photoemission values from three groups, mostly of simple oxides on GaN. A change of insulator within one group's values was 0.63 eV off, against 1.03 eV for predicting no change, but among the metal oxides alone it was hardly better than predicting no change. Barriers for electrons failed the same check (1.6 eV off, no better than no change), and oxynitrides, the interface's own dipole and the other properties are unchecked.", "properties": {"barrier for holes": {"bar": "missed, with an error in a change of 0.63 eV, where 0.5 was allowed and predicting no change gives 1.03", "least_change_taken_as_resolved": "0.65 eV"}}, "failed": {"barrier for electrons": "an error in a change of 1.63 eV, against a bar of 0.50 and 1.60 for predicting no change"}}, "caveats": ["The hybrid's gaps of these glasses can miss those of real films by about 2 eV either way. Silica's is 9.9 eV against a measured 8.9 (Afanas'ev and Stesmans, 2000), and MgO's barriers on GaN are 2.3 eV for holes and 0.1 for electrons, against a measured 1.2 and 2.8 (Supardan and colleagues, 2019)."], "caution": "Some of these results are doubtful; see the notes after them.", "quench_ps": 13.8, "partly_crystallised": false, "density_g_cm3": 6.72, "optical_permittivity_zz": 3.968, "gap_ev": {"r2scan": 4.154, "hse06": 5.29, "dielectric_dependent_pbe0": 6.071, "dielectric_dependent_pbe0_with_vibrations": 5.934}, "cations": {"Hf": {"anions_around": 6.0, "median_bond_angstrom": 2.08}, "Sc": {"anions_around": 5.857, "median_bond_angstrom": 2.107}}, "largest_force_left_ev_angstrom": 0.051, "structure_from_learned_potential": {"lattice_angstrom": [[11.066, 0.0, 0.0], [0.0, 11.066, 0.0], [0.0, 0.0, 11.066]], "sites_fractional": [["O", 0.1188, 0.6738, 0.8584], ["O", 0.0705, 0.9866, 0.1125], ["O", 0.2339, 0.7872, 0.0363], ["O", 0.4917, 0.9497, 0.6868], ["Hf", 0.3851, 0.3743, 0.3475], ["Sc", 0.5991, 0.3314, 0.7978], ["O", 0.796, 0.8309, 0.1787], ["Hf", 0.411, 0.0407, 0.3083], ["Hf", 0.7917, 0.4119, 0.2035], ["O", 0.4128, 0.9542, 0.932], ["O", 0.97, 0.2089, 0.8405], ["Hf", 0.9566, 0.3943, 0.7487], ["O", 0.0261, 0.1776, 0.3744], ["O", 0.9634, 0.4992, 0.299], ["O", 0.9627, 0.9488, 0.8859], ["Hf", 0.088, 0.0727, 0.7678], ["O", 0.1895, 0.1931, 0.6688], ["O", 0.7149, 0.6895, 0.768], ["Hf", 0.2731, 0.6468, 0.149], ["Sc", 0.7608, 0.6959, 0.5868], ["O", 0.209, 0.679, 0.3043], ["O", 0.4452, 0.7207, 0.8455], ["Sc", 0.7394, 0.5882, 0.9303], ["O", 0.369, 0.4878, 0.1916], ["Sc", 0.8135, 0.1559, 0.6998], ["Hf", 0.7348, 0.0011, 0.2131], ["Sc", 0.578, 0.0443, 0.8494], ["O", 0.1563, 0.1151, 0.9384], ["Hf", 0.0843, 0.3865, 0.2032], ["O", 0.979, 0.5609, 0.6762], ["O", 0.5828, 0.706, 0.5598], ["O", 0.7556, 0.1559, 0.5298], ["O", 0.2931, 0.0052, 0.1777], ["Hf", 0.8655, 0.674, 0.2543], ["Hf", 0.9362, 0.8775, 0.0554], ["Sc", 0.9303, 0.9228, 0.4943], ["Sc", 0.5433, 0.5726, 0.1951], ["O", 0.1452, 0.4225, 0.7742], ["Hf", 0.3619, 0.8595, 0.7689], ["O", 0.852, 0.0467, 0.083], ["O", 0.789, 0.3309, 0.7367], ["Sc", 0.4873, 0.855, 0.5247], ["Sc", 0.5181, 0.786, 0.0017], ["Hf", 0.2423, 0.9623, 0.0093], ["Hf", 0.7999, 0.8571, 0.8154], ["O", 0.3667, 0.8736, 0.3851], ["O", 0.4379, 0.7195, 0.1582], ["O", 0.4217, 0.2972, 0.8175], ["O", 0.7522, 0.0282, 0.7984], ["O", 0.6216, 0.398, 0.1411], ["O", 0.4976, 0.5162, 0.3778], ["O", 0.0946, 0.9155, 0.4097], ["O", 0.193, 0.3703, 0.3447], ["O", 0.557, 0.0308, 0.1808], ["O", 0.1376, 0.5142, 0.0867], ["Sc", 0.1349, 0.0628, 0.2748], ["Hf", 0.1618, 0.5977, 0.708], ["O", 0.9119, 0.4886, 0.8957], ["O", 0.9729, 0.0568, 0.6258], ["Sc", 0.5265, 0.5938, 0.728], ["O", 0.338, 0.5367, 0.7026], ["O", 0.5981, 0.1925, 0.9594], ["O", 0.7781, 0.359, 0.3767], ["O", 0.0166, 0.3579, 0.5569], ["O", 0.424, 0.2283, 0.2351], ["O", 0.2663, 0.1211, 0.3952], ["O", 0.2024, 0.9331, 0.8037], ["O", 0.0074, 0.7278, 0.1388], ["O", 0.794, 0.531, 0.5339], ["O", 0.6002, 0.4981, 0.8644], ["O", 0.7296, 0.191, 0.2253], ["O", 0.8915, 0.7306, 0.4263], ["O", 0.5401, 0.2935, 0.4335], ["O", 0.653, 0.8849, 0.9309], ["O", 0.8495, 0.5549, 0.1001], ["O", 0.1286, 0.6491, 0.5334], ["Hf", 0.3044, 0.3542, 0.7099], ["Hf", 0.2138, 0.7852, 0.4432], ["O", 0.8342, 0.0038, 0.3606], ["O", 0.3201, 0.7894, 0.6043], ["O", 0.3153, 0.3391, 0.5264], ["O", 0.7135, 0.5731, 0.2902], ["Hf", 0.1523, 0.2482, 0.4921], ["O", 0.6038, 0.1695, 0.7111], ["Hf", 0.9992, 0.1579, 0.027], ["Hf", 0.0112, 0.6094, 0.9867], ["Sc", 0.9727, 0.5331, 0.493], ["Hf", 0.5739, 0.2218, 0.1309], ["O", 0.8393, 0.8518, 0.6356], ["O", 0.8768, 0.7387, 0.9409], ["O", 0.1234, 0.2143, 0.1526], ["O", 0.5705, 0.4387, 0.6355], ["Hf", 0.6405, 0.4509, 0.4691], ["O", 0.9267, 0.3134, 0.12], ["O", 0.6281, 0.6542, 0.0511], ["Sc", 0.5794, 0.1541, 0.5387], ["Sc", 0.8456, 0.1933, 0.3862], ["O", 0.5469, 0.0094, 0.4353]]}, "structure_after_r2scan": {"lattice_angstrom": [[10.751, -0.148, 0.432], [-0.148, 11.07, 0.46], [0.432, 0.46, 11.22]], "sites_fractional": [["O", 0.1221, 0.6839, 0.8413], ["O", 0.0633, 0.9852, 0.1137], ["O", 0.2638, 0.7916, 0.0232], ["O", 0.4753, 0.956, 0.6369], ["Hf", 0.3751, 0.3573, 0.3527], ["Sc", 0.5904, 0.3289, 0.797], ["O", 0.7832, 0.8252, 0.1936], ["Hf", 0.4087, 0.0387, 0.3022], ["Hf", 0.7868, 0.4145, 0.2093], ["O", 0.4246, 0.9652, 0.9141], ["O", 0.9771, 0.2229, 0.8628], ["Hf", 0.9566, 0.4025, 0.7615], ["O", 0.0168, 0.1594, 0.3964], ["O", 0.9642, 0.4925, 0.2976], ["O", 0.9588, 0.9574, 0.8827], ["Hf", 0.0923, 0.088, 0.7889], ["O", 0.2102, 0.1975, 0.6814], ["O", 0.7237, 0.6935, 0.7711], ["Hf", 0.267, 0.655, 0.1532], ["Sc", 0.7936, 0.6817, 0.5939], ["O", 0.1862, 0.7111, 0.2921], ["O", 0.4538, 0.7366, 0.8313], ["Sc", 0.7369, 0.5822, 0.9291], ["O", 0.3541, 0.4904, 0.2028], ["Sc", 0.8183, 0.1761, 0.6777], ["Hf", 0.7176, 0.9915, 0.2323], ["Sc", 0.5968, 0.052, 0.8621], ["O", 0.1654, 0.1256, 0.9473], ["Hf", 0.0921, 0.3871, 0.2059], ["O", 0.9636, 0.5693, 0.6675], ["O", 0.6004, 0.7064, 0.5659], ["O", 0.7679, 0.1185, 0.5239], ["O", 0.2909, 0.0041, 0.1811], ["Hf", 0.8709, 0.6678, 0.2594], ["Hf", 0.9209, 0.8831, 0.0538], ["Sc", 0.9321, 0.981, 0.5061], ["Sc", 0.5369, 0.5722, 0.1985], ["O", 0.1493, 0.4286, 0.7544], ["Hf", 0.3527, 0.8647, 0.7584], ["O", 0.8419, 0.0499, 0.0869], ["O", 0.7869, 0.3326, 0.7445], ["Sc", 0.4988, 0.8416, 0.5063], ["Sc", 0.509, 0.7878, 0.9938], ["Hf", 0.2523, 0.9724, 0.0105], ["Hf", 0.8111, 0.8576, 0.8068], ["O", 0.3656, 0.8662, 0.3909], ["O", 0.4389, 0.7236, 0.1685], ["O", 0.4073, 0.292, 0.8283], ["O", 0.7626, 0.0268, 0.7682], ["O", 0.6244, 0.4025, 0.1358], ["O", 0.4878, 0.4986, 0.3795], ["O", 0.0874, 0.9203, 0.4203], ["O", 0.1773, 0.3547, 0.352], ["O", 0.5504, 0.0344, 0.1617], ["O", 0.1407, 0.5262, 0.0836], ["Sc", 0.1298, 0.0626, 0.2809], ["Hf", 0.1727, 0.6093, 0.6936], ["O", 0.9146, 0.4933, 0.9043], ["O", 0.0002, 0.093, 0.6308], ["Sc", 0.5315, 0.6018, 0.7306], ["O", 0.3479, 0.5532, 0.7075], ["O", 0.614, 0.2014, 0.9497], ["O", 0.7661, 0.347, 0.3835], ["O", 0.0017, 0.3448, 0.5752], ["O", 0.4299, 0.2272, 0.2346], ["O", 0.2663, 0.1185, 0.398], ["O", 0.2065, 0.9485, 0.8215], ["O", 0.0087, 0.7358, 0.1258], ["O", 0.7787, 0.5144, 0.5405], ["O", 0.6031, 0.4927, 0.8569], ["O", 0.7178, 0.1876, 0.2278], ["O", 0.9085, 0.6944, 0.4243], ["O", 0.5283, 0.2687, 0.4541], ["O", 0.6636, 0.8881, 0.9339], ["O", 0.8507, 0.5604, 0.1048], ["O", 0.1454, 0.6165, 0.5157], ["Hf", 0.3254, 0.3666, 0.6998], ["Hf", 0.1984, 0.7832, 0.4421], ["O", 0.8459, 0.002, 0.3464], ["O", 0.2819, 0.7816, 0.6202], ["O", 0.2984, 0.3464, 0.523], ["O", 0.7073, 0.5653, 0.2968], ["Hf", 0.1375, 0.2334, 0.5158], ["O", 0.6039, 0.1713, 0.7043], ["Hf", 0.0011, 0.1643, 0.0418], ["Hf", 0.0131, 0.6194, 0.9828], ["Sc", 0.9747, 0.5186, 0.4887], ["Hf", 0.5813, 0.2245, 0.1211], ["O", 0.8711, 0.8494, 0.6283], ["O", 0.8752, 0.7427, 0.9414], ["O", 0.1274, 0.2149, 0.1601], ["O", 0.5335, 0.4287, 0.6399], ["Hf", 0.6283, 0.439, 0.4746], ["O", 0.9283, 0.3105, 0.1443], ["O", 0.6124, 0.6479, 0.0379], ["Sc", 0.5756, 0.118, 0.5465], ["Sc", 0.8391, 0.1873, 0.3646], ["O", 0.5749, 0.9907, 0.3967]]}, "notes_on_the_results": {"known_limit": "Against 12 measured cases on GaN and SiC, ten of this method's conduction edges were within about 0.8 eV, as often high as low. MgO's was about 3 eV too low, and that of an oxide of Al and Ti 1.5 eV too high. So a change in the barrier for electrons between insulators was no better than predicting none. "}, "run_times": ["r²SCAN and HSE06 on the channel's crystal in our DFT code (4 atoms): 11 s on 16 vCPUs (Intel Xeon).", "melt, quench and vibrations of the glass with PET-MAD, 6 runs (98 atoms): 1,134 to 1,281 s each on 4 vCPUs (Intel Xeon).", "r²SCAN relaxation of the glass in our DFT code, 6 runs (98 atoms): 154 to 332 s each on 16 vCPUs (AMD EPYC, Intel Xeon).", "levels of the glass in our DFT code, once with HSE06 and twice with dielectric-dependent PBE0, 6 runs (98 atoms): 350 to 711 s each on 16 vCPUs (AMD EPYC, Intel Xeon).", "melt and quench of the insulator on the channel with PET-MAD, 10 runs (289 atoms): 847 to 1,602 s each on 16 vCPUs (AMD EPYC, Intel Xeon).", "r²SCAN relaxation of the stack in our DFT code, 10 runs (379 atoms): 498 to 1,521 s each on 16 vCPUs (AMD EPYC)."]}